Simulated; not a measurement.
{"material": "amorphous SiO₂/largely crystalline HfO₂ with an oxide layer of 50% Be and 50% Y", "family": "dipole layers between amorphous silica and largely crystalline hafnia", "design": {"dopant": "Be", "codopant": "Y", "share": 50}, "added_cations_1e14_per_cm2": {"Be": 3.63, "Y": 3.63}, "method": "Learned potentials made this structure. NEP89 quenched the two films, and PET-MAD relaxed them, and then, with every mass set to 25 u, melted the middle of the stack at 5000 K, held it at 3200 K for 4.5 ps, cooled it to 1400 K in 9 ps and then to 100 K, and relaxed it. r²SCAN at 500 eV (PAW, Γ point, dipole correction) then relaxed it for up to 12 steps, towards 0.12 eV/Å. Atoms tagged 0 stayed where the potentials put them, and those tagged 2 moved as one body. The undoped stacks' and crystalline oxides' values were calculated beforehand in the DFT code, with the same PAW files. A threshold shift is the vacuum step of a blank, which is the same stack with a layer of HfO₂, less this stack's.", "check_against_measurements": "This method missed its check: for six elements, differences between mean shifts were 0.32 V off, where 0.25 was allowed and predicting no change gives 0.44. That supports a large change's direction, and not its size. The other quantities are unchecked. No measured shift was compared for Be. Measured with Y alone, in other stacks: −0.14 V for 0.1 nm of its oxide, and −0.22 V for 0.7 nm (Zheng et al., IEEE Transactions on Electron Devices, 2022).", "limits": "There is no silicon channel, gate metal or fixed charge, and the layer was put at the interface by hand. The potentials have no explicit long-range electrostatics. PET-MAD's energies favour large dipoles more than r²SCAN's do, so it probably exaggerates differences between layers. The slab's free faces can set its gap. The melt's height is fixed by an assumed volume for each oxide, which the added thickness mostly repeats.", "note": "This is one small glass. Its step scatters from glass to glass by 0.6 to 1.2 V, depending on the layer, so only the mean of many is a prediction. A state's shares are as the DFT code divides it among the atoms, and another division would give other shares.", "zero_of_the_shifts": "The blank only adds HfO₂ to HfO₂, which should shift nothing, yet its vacuum step lies 0.26 ± 0.05 V from that of the stack with no layer, for an unknown cause. So the zero of these shifts is unsure by about that much, and those from the blank were mostly more negative than the measured ones. This layer's mean shift is negative from the blank and positive from the stack with no layer, so the calculation doesn't show which way it moves a threshold.", "threshold_shift_of_all_cells_V": {"mean": -0.148, "standard_error": 0.07, "cells": 128, "mean_from_the_stack_with_no_layer": 0.117}, "r2SCAN": {"vacuum_step_hafnia_less_silica_eV": -0.984, "slab_gap_eV": 4.296, "highest_filled_state_shares": {"O": 0.95, "Si": 0.02, "Hf": 0.01, "Be": 0.0, "Y": 0.01}, "lowest_empty_state_shares": {"O": 0.46, "Si": 0.02, "Hf": 0.48, "Be": 0.01, "Y": 0.02}, "threshold_shift_V": -0.874, "largest_force_left_eV_per_angstrom": 0.101, "dopants": {"Be": {"effective_coordination_number": 3.52, "oxygen_bond_angstrom": 1.615, "share_of_its_oxygens_on_Si": 0.53, "share_of_its_oxygens_on_Hf": 0.6}, "Y": {"effective_coordination_number": 5.94, "oxygen_bond_angstrom": 2.287, "share_of_its_oxygens_on_Si": 0.33, "share_of_its_oxygens_on_Hf": 0.75}}, "Si_O_Si_bridges": 40, "oxygens_on_one_Si": 16, "O_O_bonds": 0}, "structure_from_the_learned_potentials": {"cell_angstrom": [10.5, 10.5, 28.0], "elements": "O O Si O Si O O O O O Si Si O O O O O O O Si O O Si O O O O O Si O O O O Si O Si O Si O O Si O O O Si O O O Si O Si Si Si Si Si O O O O O O O O O Si Si Si Si O Si O Si Hf O O O Hf Hf O O O O O O Hf Hf O O O O O O O O O O O O O O O Hf Hf O O Hf Hf O O Hf Hf O O O Hf O O Hf Hf Hf O Hf O O O O O Hf O O Hf Hf O Hf O O O O Hf Hf O O Hf Hf Be O O Y Y O O Be Y O O Y O O Be O O Be", "tags": "000100110111100000111011001101010000010101100100101111111100111110000000112212212121222121111221222222112111122221221122112121122211211112121112111111111111111111", "positions_angstrom": [[3.497, 2.172, 6.101], [4.709, 10.22, 8.428], [0.591, 2.062, 8.463], [7.524, 2.594, 9.25], [2.102, 1.363, 6.111], [1.678, 7.81, 5.003], [0.838, 2.116, 10.056], [3.042, 3.417, 10.936], [9.574, 1.588, 8.119], [8.583, 0.359, 10.292], [6.863, 4.012, 9.601], [8.805, 5.713, 11.511], [5.6, 3.584, 10.637], [1.025, 2.388, 5.446], [9.637, 4.157, 6.194], [4.038, 8.484, 5.655], [7.383, 0.137, 8.07], [5.687, 0.768, 6.261], [4.589, 7.697, 10.86], [4.21, 4.5, 11.016], [9.7, 4.904, 12.558], [10.448, 8.305, 8.736], [4.529, 1.025, 9.422], [5.593, 7.693, 13.358], [1.365, 6.654, 7.384], [8.922, 6.267, 7.814], [9.771, 8.912, 11.656], [2.342, 7.737, 9.649], [2.509, 8.99, 5.761], [3.03, 7.482, 12.992], [2.26, 10.498, 5.236], [3.11, 0.94, 10.314], [4.19, 7.248, 8.032], [8.236, 1.189, 8.938], [9.948, 6.637, 5.468], [6.011, 10.142, 7.402], [7.526, 5.428, 5.774], [3.836, 7.041, 9.591], [5.747, 3.474, 6.176], [9.756, 6.343, 10.355], [4.978, 2.168, 6.715], [7.938, 6.775, 12.378], [7.78, 4.821, 10.625], [4.911, 2.234, 8.358], [9.001, 5.64, 6.323], [8.125, 8.237, 9.658], [5.216, 6.1, 6.136], [1.629, 1.094, 7.659], [9.942, 4.699, 14.17], [0.963, 3.523, 7.823], [7.137, 8.023, 12.991], [9.283, 7.236, 9.084], [4.811, 1.378, 14.147], [2.087, 2.124, 11.111], [0.277, 9.542, 12.777], [3.938, 5.439, 9.726], [9.914, 10.23, 17.285], [1.666, 2.098, 12.633], [6.573, 4.87, 8.229], [2.074, 9.091, 7.314], [7.192, 9.234, 11.898], [5.561, 0.914, 10.645], [0.817, 1.183, 15.358], [4.421, 10.338, 13.66], [8.426, 9.342, 10.842], [6.244, 4.941, 6.622], [4.938, 7.596, 6.664], [1.471, 7.997, 8.309], [6.199, 8.6, 6.936], [1.042, 6.544, 5.784], [1.518, 5.007, 5.501], [0.704, 3.779, 6.22], [9.836, 8.794, 18.723], [4.519, 5.166, 19.284], [6.345, 6.453, 21.182], [9.845, 3.93, 20.992], [6.132, 3.915, 18.832], [8.095, 5.337, 21.474], [8.091, 9.216, 22.928], [8.15, 10.299, 19.253], [6.345, 3.928, 20.99], [8.021, 4.737, 19.171], [2.845, 6.452, 21.183], [8.556, 0.8, 15.517], [4.594, 5.338, 21.474], [1.093, 0.09, 21.46], [8.098, 6.778, 22.994], [6.642, 2.156, 18.02], [9.844, 1.209, 21.174], [1.194, 7.81, 18.462], [7.671, 8.633, 14.444], [3.604, 7.502, 15.76], [6.01, 5.017, 17.178], [4.592, 9.217, 22.932], [4.595, 6.777, 22.997], [1.181, 5.254, 19.448], [6.342, 9.18, 20.978], [4.593, 3.964, 22.943], [9.845, 6.455, 21.172], [4.593, 1.522, 22.988], [9.845, 9.183, 20.976], [6.346, 7.927, 22.564], [4.504, 6.399, 17.415], [4.426, 7.86, 18.8], [2.845, 9.178, 20.978], [9.379, 9.414, 15.333], [9.996, 4.009, 18.892], [1.15, 2.756, 19.144], [4.297, 2.694, 18.586], [1.094, 5.338, 21.473], [9.845, 7.925, 22.559], [1.095, 3.964, 22.945], [1.094, 1.521, 22.991], [2.591, 5.678, 17.455], [2.845, 7.926, 22.565], [2.844, 1.204, 21.172], [1.661, 9.861, 12.124], [4.837, 1.015, 17.642], [9.845, 2.671, 22.572], [6.344, 2.67, 22.57], [3.045, 10.469, 17.388], [2.031, 7.06, 14.533], [8.093, 3.963, 22.946], [8.865, 5.438, 15.062], [2.843, 3.928, 20.989], [8.107, 7.699, 18.947], [1.08, 10.251, 19.341], [4.593, 0.088, 21.458], [1.09, 6.776, 22.994], [6.344, 1.205, 21.176], [8.17, 0.974, 17.501], [2.681, 3.949, 18.643], [8.094, 1.521, 22.992], [2.765, 9.126, 18.894], [4.71, 10.348, 19.34], [3.623, 2.402, 14.446], [9.879, 0.122, 13.581], [1.093, 9.216, 22.93], [1.742, 2.805, 14.703], [8.094, 0.091, 21.459], [6.427, 10.09, 17.317], [9.404, 7.974, 16.698], [6.41, 8.775, 18.836], [2.844, 2.67, 22.568], [9.854, 1.465, 14.623], [10.088, 3.086, 14.398], [4.446, 5.332, 12.328], [5.438, 8.999, 15.315], [1.08, 1.264, 17.556], [10.217, 5.51, 17.605], [0.494, 8.453, 14.139], [4.473, 6.873, 12.443], [3.677, 9.525, 11.822], [5.352, 0.939, 15.637], [2.151, 3.088, 16.739], [8.173, 6.182, 16.984], [9.459, 2.437, 17.772], [1.082, 5.193, 14.436], [1.128, 6.199, 18.122], [5.78, 2.052, 13.055], [6.176, 7.602, 16.957], [5.784, 2.098, 11.584]]}, "structure_after_r2SCAN": {"cell_angstrom": [10.5, 10.5, 28.0], "elements": "O O Si O Si O O O O O Si Si O O O O O O O Si O O Si O O O O O Si O O O O Si O Si O Si O O Si O O O Si O O O Si O Si Si Si Si Si O O O O O O O O O Si Si Si Si O Si O Si Hf O O O Hf Hf O O O O O O Hf Hf O O O O O O O O O O O O O O O Hf Hf O O Hf Hf O O Hf Hf O O O Hf O O Hf Hf Hf O Hf O O O O O Hf O O Hf Hf O Hf O O O O Hf Hf O O Hf Hf Be O O Y Y O O Be Y O O Y O O Be O O Be", "tags": "000100110111100000111011001101010000010101100100101111111100111110000000112212212121222121111221222222112111122221221122112121122211211112121112111111111111111111", "positions_angstrom": [[3.497, 2.172, 6.101], [4.709, 10.22, 8.428], [0.591, 2.062, 8.463], [7.514, 2.586, 9.234], [2.102, 1.363, 6.111], [1.678, 7.81, 5.003], [0.831, 2.1, 10.041], [3.051, 3.356, 10.936], [9.574, 1.588, 8.119], [8.584, 0.36, 10.285], [6.854, 3.999, 9.578], [8.81, 5.691, 11.439], [5.589, 3.574, 10.59], [1.025, 2.388, 5.446], [9.637, 4.157, 6.194], [4.038, 8.484, 5.655], [7.383, 0.137, 8.07], [5.687, 0.768, 6.261], [4.632, 7.621, 10.797], [4.192, 4.459, 10.979], [9.754, 4.846, 12.399], [10.448, 8.305, 8.736], [4.542, 1.024, 9.408], [5.572, 7.664, 13.255], [1.365, 6.654, 7.384], [8.922, 6.267, 7.814], [9.751, 8.833, 11.538], [2.348, 7.728, 9.644], [2.509, 8.99, 5.761], [3.006, 7.423, 12.863], [2.26, 10.498, 5.236], [3.114, 0.917, 10.255], [4.19, 7.248, 8.032], [8.236, 1.189, 8.938], [9.948, 6.637, 5.468], [6.011, 10.142, 7.402], [7.526, 5.428, 5.774], [3.817, 6.984, 9.565], [5.747, 3.474, 6.176], [9.749, 6.343, 10.3], [4.978, 2.168, 6.715], [7.934, 6.739, 12.305], [7.772, 4.802, 10.586], [4.911, 2.234, 8.358], [9.001, 5.64, 6.323], [8.088, 8.246, 9.573], [5.216, 6.1, 6.136], [1.629, 1.094, 7.659], [9.965, 4.624, 14.006], [0.963, 3.523, 7.823], [7.117, 7.985, 12.893], [9.27, 7.252, 9.055], [4.836, 1.406, 13.967], [2.096, 2.062, 11.058], [0.291, 9.486, 12.609], [3.865, 5.382, 9.686], [9.902, 10.163, 17.052], [1.626, 1.992, 12.554], [6.573, 4.87, 8.229], [2.074, 9.091, 7.314], [7.163, 9.201, 11.81], [5.583, 0.913, 10.609], [0.813, 1.117, 15.158], [4.425, 10.374, 13.457], [8.403, 9.327, 10.775], [6.244, 4.941, 6.622], [4.938, 7.596, 6.664], [1.471, 7.997, 8.309], [6.199, 8.6, 6.936], [1.042, 6.544, 5.784], [1.518, 5.007, 5.501], [0.704, 3.779, 6.22], [9.829, 8.701, 18.462], [4.519, 5.104, 19.002], [6.343, 6.35, 20.898], [9.843, 3.827, 20.708], [6.134, 3.843, 18.56], [8.093, 5.234, 21.19], [8.088, 9.114, 22.644], [8.139, 10.205, 18.986], [6.343, 3.825, 20.706], [8.023, 4.664, 18.892], [2.842, 6.349, 20.9], [8.549, 0.752, 15.285], [4.592, 5.235, 21.19], [1.091, -0.013, 21.176], [8.096, 6.675, 22.71], [6.635, 2.091, 17.766], [9.842, 1.106, 20.89], [1.193, 7.72, 18.169], [7.656, 8.6, 14.322], [3.589, 7.498, 15.574], [6.013, 4.934, 16.902], [4.59, 9.114, 22.648], [4.592, 6.674, 22.713], [1.188, 5.183, 19.163], [6.34, 9.078, 20.695], [4.59, 3.861, 22.659], [9.842, 6.352, 20.888], [4.59, 1.419, 22.705], [9.843, 9.08, 20.693], [6.343, 7.824, 22.281], [4.514, 6.315, 17.156], [4.416, 7.77, 18.544], [2.842, 9.075, 20.694], [9.396, 9.373, 15.132], [9.991, 3.939, 18.61], [1.149, 2.69, 18.889], [4.312, 2.621, 18.424], [1.091, 5.235, 21.189], [9.843, 7.822, 22.275], [1.093, 3.861, 22.661], [1.092, 1.418, 22.707], [2.587, 5.602, 17.151], [2.842, 7.824, 22.281], [2.841, 1.101, 20.889], [1.657, 9.809, 11.926], [4.815, 0.97, 17.442], [9.842, 2.568, 22.288], [6.342, 2.567, 22.286], [3.052, 10.378, 17.126], [2.019, 6.993, 14.4], [8.091, 3.86, 22.663], [8.869, 5.391, 14.84], [2.84, 3.825, 20.705], [8.099, 7.611, 18.693], [1.082, 10.145, 19.069], [4.59, -0.015, 21.174], [1.087, 6.673, 22.71], [6.342, 1.102, 20.892], [8.156, 0.91, 17.256], [2.688, 3.872, 18.385], [8.092, 1.418, 22.709], [2.762, 9.021, 18.61], [4.706, 10.248, 19.076], [3.651, 2.454, 14.178], [9.889, 0.077, 13.382], [1.091, 9.113, 22.647], [1.748, 2.747, 14.525], [8.092, -0.012, 21.175], [6.41, 10.029, 17.065], [9.416, 7.904, 16.47], [6.408, 8.693, 18.573], [2.842, 2.567, 22.284], [9.858, 1.408, 14.421], [10.074, 3.02, 14.233], [4.457, 5.299, 12.279], [5.398, 9.014, 15.159], [1.078, 1.172, 17.34], [10.22, 5.428, 17.319], [0.521, 8.405, 13.962], [4.478, 6.836, 12.363], [3.68, 9.459, 11.689], [5.308, 0.939, 15.46], [2.24, 2.963, 16.534], [8.149, 6.123, 16.739], [9.461, 2.356, 17.525], [1.106, 5.093, 14.273], [1.127, 6.113, 17.837], [5.921, 2.056, 12.98], [6.17, 7.533, 16.725], [5.856, 2.102, 11.515]]}, "run_times": ["melt and quench of 2 cells with the learned potential PET-MAD, 64 runs (162 atoms): 2,547 to 5,842 s each on 4 vCPUs (AMD EPYC, Intel Xeon).", "r²SCAN relaxation, 128 runs (162 atoms): 96 to 943 s each on 16 vCPUs (AMD EPYC, Intel Xeon).", "HSE06 single point, 4 runs (162 atoms): 410 to 901 s each on 16 vCPUs (AMD EPYC, Intel Xeon)."]}